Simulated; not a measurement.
{"formula": "MgTa2O6", "space_group": "P4_2/mnm", "property": "point defect", "of": {"defect": "Li on Mg's site"}, "method": {"name": "HSE06 supercell at one k-point, with the atoms held where r²SCAN left them after a search in PBEsol, and corrected for its size", "program": "VASP 6.6.1, with our DFT code for the band gap and the permittivities, and pydefect 0.10.1 for the correction", "known_error": "Only two deep acceptors' levels were checked, which were 0.06 and 0.13 eV deeper than measured."}, "notes": ["Charges from +1 to −1 were calculated, in a supercell of 90 atoms whose images lie 10.3 Å apart. There, at one mean-value k-point, away from Γ, VASP relaxed seven defect structures with PBEsol, and then, with r²SCAN, the best at each charge that the defect held. A relaxation stops, often at its first step in the second functional, once it is predicted to gain under 4 meV more in the first or 8 meV in the second, and that gain is counted. One that runs out of steps may have up to 50 meV left. The size correction (after Kumagai and Oba) uses a static permittivity of 31 to 32 by axis.", "VASP then ran HSE06 on three of the defect's structures and on the perfect cell, with the atoms held. Those are the states that were stable in r²SCAN or might become so, and the hybrid hasn't tested any other charge. The valence-band top is the perfect cell's highest level, moved by r²SCAN's step from its k-point to the true top, and the gap of 4.4 eV is HSE06's by our DFT code. These values leave out spin–orbit coupling, which hardly changes the ground state's gap.", "This Li has no valence electron left to give once the defect's charge is −1, so at +1 the further holes are on the host's atoms, some of which may have formed a new bond. Only the nearest neighbours are listed, so longer bonds may be left out.", "In such a compound of Ta, HSE06's gap may be too wide as well as too narrow, and the levels' depths err with it.", "The remaining notes are on the crystal's structure and ground state.", "A real form can lie above another if it is made at high pressure or temperature. DFT can also misrank two forms, as r²SCAN puts rutile above anatase, and hcp Co above bcc.", "In a wide-gap oxide of Ti, V, Nb, Ta, Mo or W, the gap in r²SCAN is typically 0 to 15% below the measured edge of absorption, by our tests."], "caution": "Some of these results are doubtful; see the notes after them.", "values": {"host_band_gap_eV": 4.4, "stable_charges": null, "transition_levels": [{"charges": "+1/0", "above_valence_band_eV": null, "below_conduction_band_eV": null}, {"charges": "0/-1", "above_valence_band_eV": null, "below_conduction_band_eV": null}]}, "structure": {"cell": {"a": 4.724, "c": 9.191}, "sites": [["Mg", "2a", 0, 0, 0], ["Ta", "4e", 0, 0, 0.3322], ["O", "4f", 0.3106, 0.3106, 0], ["O", "8j", 0.2977, 0.2977, 0.3244]], "relaxed_in": "r²SCAN", "starting_structure": "a measured one from the Crystallography Open Database"}, "ground_state": {"method": "r²SCAN", "program": "our DFT code", "energy_above_hull_meV_per_atom": 6, "magnetic_order": "none"}, "notes_on_the_results": {"notes": ["The study in r²SCAN has these doubts. A hole traps itself beside it by 0.45 eV, and in the perfect crystal by 0.43 eV, so the defect hardly binds it, and the energy and levels at a charge of 0 aren't counted. The hybrid ran only on its structures, so a level beside a charge of 0 isn't settled here either.", "As the Fermi level rises through the gap, the defect's charge seems to go from +1 to 0, then −1. (+1/0) isn't settled, and came out 0.13 eV above the valence-band top and 4.27 eV below the conduction-band bottom. (0/−1) isn't settled, and came out 0.36 eV above the valence-band top and 4.04 eV below the conduction-band bottom.", "Counting from the valence-band top, the study from r²SCAN's energies, in the same gap, has (0/−1) at 0.45 eV. That study's energy at a charge of 0 isn't plain r²SCAN's, whose self-interaction tends to spread a carrier. The trapped hole's energy is taken from its orbital, as calculated in the same structure without that carrier. Not all of that study's levels are settled.", "At a charge of −1, it has 6 O at 2.08 to 2.19 Å, where Mg had 6 O at 2.08 to 2.11 Å. At a charge of 0, with one unpaired electron and 70% of the atoms' spin on one O, it has 6 O at 2.08 to 2.21 Å, where Mg had 6 O at 2.08 to 2.11 Å. At a charge of +1, it has 5 O at 1.91 to 2.17 Å, where Mg had 6 O at 2.08 to 2.11 Å (of which 1 O is now 2.84 Å away).", "With self-interaction taken out, the study in r²SCAN traps a hole 0.45 eV from the valence-band top, at a charge of 0. Methods can differ by half an eV or more on such a carrier, even on one structure.", "No starting structure put a second hole into the first one's distortion, so a state with two may lie lower than any here, which would deepen its level or add one.", "The remaining notes are on the crystal's structure and ground state.", "The crystal lies 6 meV per atom above another structure of this formula, one built by analogy with a form of CdTa₂O₆, in space group Pbcn."]}, "run_times": {"this_property": ["Our DFT code, r²SCAN single point (18 atoms, 75 k-points): 5 s on 4 vCPUs (Intel Xeon 6975P-C).", "Our DFT code, HSE06 single point with band energies (18 atoms, 32 k-points, bands at 1 k-point): 23 s on 16 vCPUs (AMD EPYC).", "Our DFT code, r²SCAN single point with band energies (18 atoms, 108 k-points, bands at 4 k-points): 11 s on 4 vCPUs (AMD EPYC).", "Our DFT code, r²SCAN DFPT Γ-point phonons, permittivity and Born charges with their ground state (18 atoms, 75 k-points, further k-points of its own for the field's response): 22 s on 16 vCPUs (AMD EPYC).", "pydefect, finite-size charge corrections, 15 runs: 2 to 4 s each on 4 vCPUs, summing to 41 s.", "Its runs, timed or not, include those on the perfect crystal, and the semilocal search for the defect's structures."]}}